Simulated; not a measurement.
{"formula": "Mg2SiO4", "space_group": "Cmc2_1", "property": "pair of antisites", "of": {"defect": "Mg and Si on each other's sites", "charge": 0}, "method": {"name": "r²SCAN supercell, relaxed in a fixed cell", "program": "dft", "known_error": "It wasn't checked against measurement; in our tests larger cells changed it by up to 0.52 eV, and may change it by more where the two atoms aren't neighbours or leave their sites."}, "notes": ["Two nearby atoms of unlike elements, from among Mg and Si, were exchanged in a supercell of 112 atoms that repeats every 10.9 Å, and all atoms were relaxed in the fixed cell.", "Only the neutral defect was calculated, though in a crystal with a gap a charged one may cost less.", "An element's sites are numbered in the order in which the structure lists them.", "The remaining notes are on the crystal's structure and ground state.", "The gap in r²SCAN is typically 20 to 30% too narrow, by our tests."], "values": {"energy_to_exchange_two_nearby_atoms_eV": 1.27}, "structure": {"cell": {"a": 2.765, "b": 9.376, "c": 9.366}, "sites": [["Mg", "4a", 0, 0.1091, 0], ["Mg", "4a", 0, 0.3613, 0.169], ["Si", "4a", 0, 0.373, 0.8143], ["O", "4a", 0, 0.0061, 0.253], ["O", "4a", 0, 0.2477, 0.361], ["O", "4a", 0, 0.2946, 0.642], ["O", "4a", 0, 0.4548, 0.9776]], "relaxed_in": "r²SCAN", "starting_structure": "a calculated one from the Materials Project"}, "ground_state": {"method": "r²SCAN", "program": "dft", "energy_above_hull_meV_per_atom": 208, "magnetic_order": "none"}, "notes_on_the_results": {"notes": ["The cheapest pair is Mg2–Si (2.93 Å), whose exchange takes 1.27 eV.", "The mean distance to the atoms that were nearest to each site goes from 2.05 to 1.81 Å with Si on Mg2's site (6 O) and from 1.82 to 2.02 Å with Mg on Si's site (6 O, which end at 1.88 to 2.06 Å). The distances that shorten by 0.4 Å or more, to under 3.6 Å, are 2 O–O from 2.99 to 2.56 Å, 1 O–O from 3.12 to 2.62 Å and 2 O–O from 4.08 to 3.58 Å.", "The crystal's gap in r²SCAN is 5.75 eV, and the swap leaves no level deep in it, and no free electrons or holes. Its filled levels lie up to about 0.3 eV above the valence band.", "A learned potential (PET-OMat) gave DFT its first guesses, and found no other low minimum by pushing the atoms around this pair, leaving aside any in which it goes back. Also relaxed: Mg1–Si (3.26 Å), 0.48 eV higher; Mg2–Si (2.84 Å), 0.54 eV higher; Mg1–Si (3.14 Å), 0.56 eV higher. A further pair was relaxed only with that potential, which puts Mg1–Si (3.02 Å) higher, though it can misrank them.", "The remaining notes are on the crystal's structure and ground state.", "The crystal lies 208 meV per atom above another structure of this formula, a measured one (COD 9014297) in space group Pnma."]}, "run_times": {"this_property": ["The learned potential PET-OMat, relaxations of a supercell with an antisite pair (112 atoms, 5 defect positions): 66 s on 16 vCPUs (Intel Xeon).", "r²SCAN relaxation in a fixed cell, 5 runs (112 atoms, 9 k-points, 5 steps): 31 to 45 s each on 16 vCPUs, summing to 3.2 min.", "r²SCAN single point, 9 runs (112 atoms): from 38 s to 76 s (both of those: 9 k-points, spin-polarised) on 16 vCPUs, summing to 7.9 min.", "r²SCAN single point, 2 runs (14 atoms): 13 s (72 k-points) and 16 s (128 k-points) on 4 vCPUs (AMD EPYC).", "Together these used 3.3 vCPU-hours.", "Its runs, timed or not, include those on the perfect crystal."]}}